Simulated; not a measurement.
{"formula": "SrCaCo(PO4)2", "space_group": "P-1", "property": "effective masses", "method": {"name": "r²SCAN+U without spin–orbit coupling or phonons, as the bare bands' conductivity masses, averaged over each edge's carriers at 300 K", "program": "The DFT code and BoltzTraP2 26.3.1"}, "notes": ["A carrier's mass is the harmonic mean over directions.", "The distance to the next band is the least at one k-point, among the states within 0.1 eV of the edge.", "The moments are held in their order, which a real crystal may have lost at 300 K. Another order, even of nearly the same energy, can halve or double a heavy mass.", "Values are capped at 50 mₑ. A heavier mass is only rough, and the interpolation's noise can make it far too light.", "These masses can depend strongly on the U, and with the same U two codes differed by a quarter in one of our tests. Real carriers in such a crystal may hop as small polarons, which are left out.", "The remaining notes are on the crystal's structure and ground state.", "In our tests on oxides, the gap in r²SCAN with a U missed measured ones by 0.5 eV on average, and was about as often too wide as too narrow.", "r²SCAN+U can choose the wrong magnetic order, or give one to a crystal that really has none."], "caution": "Some of these results are doubtful; see the notes after them.", "values": {"electron_mass_mₑ": "over 50", "electron_masses_by_direction_mₑ": {"at 42° from the normal to the bc plane": "over 50", "at 44° from b": "over 50", "at 22° from the normal to the ab plane": "over 50"}, "electron_density_of_states_mass_mₑ": 23, "effective_density_of_conduction_states_at_300_K_per_cm3": 2.8e+21, "distance_to_the_next_conduction_band_of_its_spin_eV": 0.07, "hole_mass_mₑ": "over 50", "hole_masses_by_direction_mₑ": {"at 14° from b": 36, "at 17° from the normal to the bc plane": "over 50", "at 6° from the normal to the ab plane": "over 50"}, "hole_density_of_states_mass_mₑ": 16, "effective_density_of_valence_states_at_300_K_per_cm3": 1.7e+21, "distance_to_the_next_valence_band_of_its_spin_eV": 0.08}, "structure": {"cell": {"a": 5.608, "b": 6.9, "c": 9.411, "alpha": 109.17, "beta": 101.06, "gamma": 99.06}, "sites": [["Sr", "2i", 0.2396, 0.1915, 0.4391], ["Ca", "2i", 0.5069, 0.416, 0.1604], ["Co", "2i", 0.1357, 0.8478, 0.063], ["P", "2i", 0.109, 0.5814, 0.2785], ["P", "2i", 0.3355, 0.0374, 0.7993], ["O", "2i", 0.0686, 0.4124, 0.1134], ["O", "2i", 0.118, 0.4545, 0.6579], ["O", "2i", 0.1222, 0.968, 0.8699], ["O", "2i", 0.1563, 0.8, 0.2661], ["O", "2i", 0.2343, 0.9961, 0.6279], ["O", "2i", 0.3463, 0.5541, 0.3778], ["O", "2i", 0.459, 0.0882, 0.1807], ["O", "2i", 0.4685, 0.272, 0.8986]], "relaxed_in": "r²SCAN+U (U = 2.3 eV on Co)", "starting_structure": "a calculated one from the Materials Project"}, "ground_state": {"method": "r²SCAN+U", "program": "dft", "energy_above_hull_meV_per_atom": 18, "magnetic_order": "antiferromagnetic"}, "notes_on_the_results": {"notes": ["Electrons: 1300 mₑ at 42° from the normal to the bc plane, 3500 at 44° from b and 8500 at 22° from the normal to the ab plane, with a harmonic mean of 2600. Their density-of-states mass, with all bands and valleys, is 23.3 mₑ. At the edge's own wavevector, the next band of its spin lies 0.07 eV higher. Among the states within 0.1 eV of the edge, that vertical distance is no smaller.", "Holes: 36.3 mₑ at 14° from b, 90 at 17° from the normal to the bc plane and 310 at 6° from the normal to the ab plane, with a harmonic mean of 71. Their density-of-states mass, with all bands and valleys, is 16.4 mₑ. At the edge's own wavevector, the next band of its spin lies 0.15 eV lower. Among the states within 0.1 eV of the edge, that vertical distance falls to about 0.08 eV.", "The magnetic cell is twice as large as the crystal's primitive cell. That folds the bands, so the next band can be the same one, brought from another wavevector."], "on_the_method": {"known_error": "We have no test on magnets or on bands as narrow as its electrons' and holes', whose masses depend strongly on the functional and the U, and whose real carriers often hop as small polarons."}}, "run_times": {"this_property": ["r²SCAN+U single point with band energies, 7 runs (52 atoms, 80 k-points, spin-polarised): from 3.4 min (bands at 1 k-point) to 8.0 min (bands at 160 k-points) on 16 vCPUs (AMD EPYC), summing to 42 min.", "BoltzTraP2, band interpolation and Boltzmann transport (52 atoms, 16 bands, 50 irreducible k-points): 5 s on 4 vCPUs (AMD EPYC).", "Together these used 11 vCPU-hours."]}}